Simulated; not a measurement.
{"formula": "CaCuSn", "space_group": "P-6m2", "property": "orbital make-up of the electronic states", "method": {"name": "r²SCAN, with Löwdin's projections of the states", "program": "our DFT code", "known_error": "In our tests on 61 crystals, our DFT code and VASP agreed within 0.05 eV on a centre and 1 point on a share nine times in ten, but another choice of orbitals often changes a share by 10 to 60% of itself, and typically moves a centre by 0.1 eV, or by 0.3 for an early metal's d and 0.7 for a metal's p."}, "notes": ["Our DFT code projects the states on free atoms' orbitals, made orthogonal by Löwdin's method, and our own script averages over energy, so counts and shares are approximate.", "A shell's centre is the mean energy of the middle 80% of its filled states, over all its element's atoms, and its marks are the means around their 10% and 90% points. Its count includes its share of the bonds, so a formally empty shell has one too.", "Energies are from the Fermi level, and states are counted down to −12 eV, or −17 for Sn 5s and Sn 5p. A shell may have gaps between its marks, so its centre is a mean and needn't be a level. Weight in a distant band can pull a mark far out, and the centre too.", "Densities of states are of both spins, and are converged to about 5%, except beside narrow peaks and in dips. Those at the Fermi level are averaged over about 0.1 eV, so beside a steep edge they take in its tail.", "The rest of the states lies in shells that aren't named, such as most elements' outer s, or in no orbital, as between the atoms. Most metals' empty p shells aren't projected on, so their neighbours' counts and shares take in part of that weight.", "The empty d shell of Ca is projected on for the shares, and not for the counts.", "The d shell of Ca is wide enough to take in part of the neighbours' states, so its weight at the Fermi level can be too high.", "These states are calculated without spin–orbit coupling, which would split Sn 5p."], "caution": "The crystal's structure or ground state is in some doubt; see the notes after the results.", "structure": {"cell": {"a": 4.578, "c": 3.745}, "sites": [["Ca", "1a", 0, 0, 0], ["Cu", "1d", "1/3", "2/3", 0.5], ["Sn", "1f", "2/3", "1/3", 0.5]], "relaxed_in": "r²SCAN", "starting_structure": "a calculated one from the Alexandria database"}, "values": {"filled_shells": {"Cu 3d": {"electrons_per_atom": 9.8, "centre_eV": -2.95, "lower_mark_eV": -3.5, "upper_mark_eV": -2.3}, "Sn 5s": {"electrons_per_atom": 1.6, "centre_eV": -7.49, "lower_mark_eV": -8.6, "upper_mark_eV": -3.3}, "Sn 5p": {"electrons_per_atom": 3.8, "centre_eV": -2.26, "lower_mark_eV": -4.3, "upper_mark_eV": -0.6}}, "states_at_the_fermi_level_per_eV_per_atom": 0.26, "mean_states_per_eV_per_atom_in_ranges_from_the_fermi_level": {"−1.5 to 0 eV": 0.47, "−0.3 to 0 eV": 0.3, "0 to 0.3 eV": 0.3, "0 to 1.5 eV": 0.37}, "shares_at_the_fermi_level_percent": {"Sn 5p": 53, "Ca 3d": 27, "Cu 3d": 9, "Sn 5s": 2, "the rest": 9}, "states_at_the_fermi_level_per_eV_per_atom_of_its_element": {"Ca 3d": 0.21, "Cu 3d": 0.072, "Sn 5s": 0.016, "Sn 5p": 0.42}}, "ground_state": {"method": "r²SCAN", "program": "our DFT code", "energy_above_hull_meV_per_atom": 29, "magnetic_order": "none"}, "notes_on_the_results": {"notes": ["Within 1.5 eV of the Fermi level the density of states, per eV and atom and averaged over about 0.1 eV, is highest (0.71) at −1.20 eV. Within 1.5 eV of the Fermi level it is lowest (0.26) at +0.05 eV.", "The remaining notes are on the crystal's structure and ground state.", "Another structure of this formula, one from the Materials Project in space group Imm2, lies 25 meV per atom below the crystal."]}, "run_times": {"this_property": ["Our DFT code, r²SCAN single point with density of states, 2 runs (3 atoms, 810 k-points, 5,202-point k-mesh for the density of states): 54 to 72 s each on 4 vCPUs (Intel Xeon).", "Of these, the runs added for the analysis of the shells (methods run: r²SCAN) used 3.6 vCPU-minutes.", "Of these, the runs added for the analysis of the Fermi level (methods run: r²SCAN) used 4.8 vCPU-minutes.", "A calculation may also rest on runs that weren't added for it."]}}